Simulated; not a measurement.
{"formula": "CaZnIn3", "space_group": "I4mm", "property": "electric field gradients and quadrupole couplings", "method": {"name": "r²SCAN", "program": "dft", "known_error": "In our tests on 74 crystals, 83 quadrupole couplings of various elements lay typically 10% from the measured ones, and within 25% four times in five, though small ones can be far off."}, "notes": ["The gradients are for atoms at rest. Vzz is the tensor's principal value of largest size. A coupling is the size of eQVzz/h, for the isotope's tabulated quadrupole moment Q (Stone, IAEA, INDC(NDS)-0833, 2021). A site's number counts its element's sites in the structure's order.", "Spin–orbit coupling is left out, which can move the gradients at and beside In. In our tests it moved some heavy elements' by next to nothing, and Bi's in Bi₂Se₃ by over half."], "caution": "Some of these results are doubtful; see the notes after them.", "structure": {"cell": {"a": 4.515, "c": 12.136}, "sites": [["Ca", "2a", 0, 0, 0], ["Zn", "2a", 0, 0, 0.3977], ["In", "2a", 0, 0, 0.6094], ["In", "4b", 0, 0.5, 0.2678]], "relaxed_in": "r²SCAN", "starting_structure": "a guess, made by putting other elements into another crystal's structure, and relaxing or resizing it with learned potentials"}, "values": {"sites": {"Ca": {"Vzz_1e21_V_per_m2": 0.96, "asymmetry": 0.0, "isotope": "43Ca", "quadrupole_coupling_size_MHz": 0.943, "highest_NQR_line_MHz": 0.202}, "Zn": {"Vzz_1e21_V_per_m2": -2.33, "asymmetry": 0.0, "isotope": "67Zn", "quadrupole_coupling_size_MHz": 6.89, "highest_NQR_line_MHz": 2.07}, "In1": {"Vzz_1e21_V_per_m2": -8.46, "asymmetry": 0.0, "Vzz_axis": "along c (towards a neighbouring Zn)", "isotope": "115In", "quadrupole_coupling_size_MHz": 158, "highest_NQR_line_MHz": 26.3}, "In2": {"Vzz_1e21_V_per_m2": -7.31, "asymmetry": 0.48, "Vzz_axis": "along c", "isotope": "115In", "quadrupole_coupling_size_MHz": 136, "highest_NQR_line_MHz": 22.3}}}, "ground_state": {"method": "r²SCAN", "program": "dft", "energy_above_hull_meV_per_atom": 26, "magnetic_order": "none"}, "notes_on_the_results": {"notes": ["By Löwdin's projections, In1's p orbital along the axis of Vzz holds 0.95 electrons, and the two across it 0.79 each on average; In2's p orbital along the axis of Vzz holds 0.93 electrons, and the two across it 0.71 each on average. These counts move charge from anions to cations, so they compare only between sites with like neighbours, and to about 0.03 electron. In our tests such counts followed large changes of a gradient, but not always those of about 10%.", "At Ca and Zn, a coarser mesh of k-points may change the gradient by up to a quarter, or by 0.04 × 10²¹ V/m² where it is small."]}, "run_times": {"this_property": ["r²SCAN single point with electric field gradients, 2 runs (5 atoms): 24 s (1,600 k-points) and 33 s (3,200 k-points) on 4 vCPUs (Intel Xeon).", "r²SCAN single point (5 atoms, 800 k-points): 41 s on 4 vCPUs (Intel Xeon).", "Together these used 6.5 vCPU-minutes."]}}